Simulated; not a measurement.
{"material": "amorphous SiO₂/largely crystalline HfO₂ with an oxide layer of 75% U and 25% B", "family": "dipole layers between amorphous silica and largely crystalline hafnia", "design": {"dopant": "U", "codopant": "B", "share": 25}, "added_cations_1e14_per_cm2": {"B": 1.81, "U": 5.44}, "method": "Learned potentials made this structure. NEP89 quenched the two films, and PET-MAD relaxed them, and then, with every mass set to 25 u, melted the middle of the stack at 5000 K, held it at 3200 K for 4.5 ps, cooled it to 1400 K in 9 ps and then to 100 K, and relaxed it. r²SCAN at 500 eV (PAW, Γ point, dipole correction) then relaxed it for up to 12 steps, towards 0.12 eV/Å. Atoms tagged 0 stayed where the potentials put them, and those tagged 2 moved as one body. The undoped stacks' and crystalline oxides' values were calculated beforehand in the DFT code, with the same PAW files. A threshold shift is the vacuum step of a blank, which is the same stack with a layer of HfO₂, less this stack's.", "check_against_measurements": "This method missed its check: for six elements, differences between mean shifts were 0.32 V off, where 0.25 was allowed and predicting no change gives 0.44. That supports a large change's direction, and not its size. The other quantities are unchecked. No measured shift was compared for B. No measured shift was compared for U.", "limits": "There is no silicon channel, gate metal or fixed charge, and the layer was put at the interface by hand. The potentials have no explicit long-range electrostatics. PET-MAD's energies favour large dipoles more than r²SCAN's do, so it probably exaggerates differences between layers. The slab's free faces can set its gap. The melt's height is fixed by an assumed volume for each oxide, which the added thickness mostly repeats.", "note": "This is one small glass. Its step scatters from glass to glass by 0.6 to 1.2 V, depending on the layer, so only the mean of many is a prediction. A state's shares are as the DFT code divides it among the atoms, and another division would give other shares.", "zero_of_the_shifts": "The blank only adds HfO₂ to HfO₂, which should shift nothing, yet its vacuum step lies 0.26 ± 0.05 V from that of the stack with no layer, for an unknown cause. So the zero of these shifts is unsure by about that much, and those from the blank were mostly more negative than the measured ones.", "threshold_shift_of_all_cells_V": {"mean": -0.336, "standard_error": 0.064, "cells": 117, "mean_from_the_stack_with_no_layer": -0.076}, "r2SCAN": {"vacuum_step_hafnia_less_silica_eV": -1.213, "slab_gap_eV": 1.398, "highest_filled_state_shares": {"Si": 0.0, "O": 0.95, "Hf": 0.05, "B": 0.0, "U": 0.0}, "lowest_empty_state_shares": {"Si": 0.0, "O": 0.09, "Hf": 0.0, "B": 0.0, "U": 0.91}, "threshold_shift_V": -0.869, "largest_force_left_eV_per_angstrom": 0.06, "dopants": {"B": {"effective_coordination_number": 2.95, "oxygen_bond_angstrom": 1.38, "share_of_its_oxygens_on_Si": 0.67, "share_of_its_oxygens_on_Hf": 0.33}, "U": {"effective_coordination_number": 3.69, "oxygen_bond_angstrom": 1.939, "share_of_its_oxygens_on_Si": 0.17, "share_of_its_oxygens_on_Hf": 0.62}}, "Si_O_Si_bridges": 42, "oxygens_on_one_Si": 12, "O_O_bonds": 0}, "structure_from_the_learned_potentials": {"cell_angstrom": [10.5, 10.5, 30.0], "elements": "Si Si Si O O Si O Si O O O O O Si O Si O Si O O O Si O O Si O O O O O Si Si Si O Si Si O Si O O O O Si O Si O O O O O Si Si O O O Si Si O O O Si O O Si O O O O O O O O Hf O O O Hf O O O O O O O O O O O Hf Hf O O O O Hf O Hf Hf Hf Hf Hf O O O O Hf O Hf O Hf Hf O O O O Hf O O Hf O Hf Hf Hf O O Hf Hf O Hf Hf O O O O Hf O O O O O O O O O B O O O O O U O O B U O O O U O O U U O O O O U O O O O O", "tags": "10000010011110101010001000001111110011000001101000111111111011110110100012221221221222211111122111212121121212221121112221122111221221211122122111111111111111111111111111111", "positions_angstrom": [[4.118, 6.986, 11.739], [4.351, 6.326, 8.756], [2.448, 8.462, 7.907], [2.838, 4.144, 6.067], [7.627, 9.33, 5.209], [5.653, 1.527, 7.657], [5.026, 0.9, 8.963], [7.677, 0.293, 5.904], [6.146, 0.677, 6.337], [1.475, 3.528, 10.39], [5.441, 7.955, 11.618], [3.896, 6.301, 10.287], [2.822, 7.924, 12.056], [7.079, 5.138, 6.01], [6.855, 10.06, 10.619], [1.261, 4.443, 6.317], [0.864, 6.049, 9.937], [0.442, 7.311, 6.258], [4.137, 10.002, 10.835], [1.574, 8.473, 6.524], [0.241, 3.421, 5.516], [9.214, 2.897, 5.832], [7.496, 4.292, 11.474], [8.537, 1.519, 5.173], [8.112, 7.9, 5.839], [5.745, 7.101, 8.598], [7.882, 7.853, 7.46], [10.353, 6.924, 7.709], [9.52, 4.238, 9.752], [7.524, 1.777, 11.886], [0.248, 7.391, 9.282], [9.506, 8.65, 11.869], [7.456, 3.184, 12.671], [9.654, 5.57, 11.999], [7.291, 6.694, 8.45], [4.309, 4.074, 6.746], [5.644, 10.254, 12.915], [5.556, 9.559, 11.466], [3.362, 9.729, 8.255], [4.557, 2.524, 7.058], [8.149, 4.062, 5.448], [8.451, 0.153, 7.322], [8.473, 1.536, 8.19], [9.744, 8.103, 10.344], [3.686, 0.212, 9.478], [7.405, 5.312, 7.601], [1.416, 8.483, 9.143], [3.285, 7.091, 7.822], [7.002, 2.208, 8.26], [9.685, 7.836, 5.405], [6.418, 10.26, 14.315], [8.649, 5.157, 10.784], [7.961, 6.344, 9.879], [4.267, 5.886, 12.868], [9.16, 10.223, 11.828], [8.091, 0.58, 10.991], [2.052, 2.178, 11.008], [8.89, 1.144, 9.693], [1.158, 1.451, 12.215], [4.376, 4.826, 8.18], [1.827, 8.177, 13.292], [0.113, 3.2, 16.026], [5.223, 2.91, 18.361], [0.593, 4.517, 9.482], [0.984, 4.418, 7.937], [2.472, 1.227, 9.772], [0.78, 5.656, 16.157], [9.368, 2.627, 7.43], [0.354, 8.535, 12.743], [7.318, 6.586, 5.275], [1.026, 5.926, 5.679], [5.529, 4.662, 5.82], [0.852, 2.835, 20.703], [3.818, 6.392, 23.004], [6.305, 1.146, 24.764], [3.818, 9.891, 23.006], [3.895, 4.188, 19.385], [6.347, 6.392, 22.807], [1.1, 6.388, 22.828], [0.272, 4.692, 21.191], [6.304, 4.643, 24.761], [3.505, 1.138, 24.824], [1.251, 4.007, 13.732], [8.745, 8.14, 24.827], [1.059, 4.638, 24.784], [6.305, 8.148, 24.757], [9.074, 2.885, 23.012], [3.482, 4.734, 15.265], [9.172, 7.667, 19.465], [8.896, 1.925, 15.418], [4.893, 8.108, 21.24], [8.252, 7.907, 12.588], [4.091, 7.402, 15.955], [6.347, 9.899, 22.803], [2.356, 6.389, 24.407], [6.853, 10.357, 17.962], [1.376, 6.46, 20.683], [1.014, 9.872, 20.668], [10.192, 1.137, 23.307], [2.273, 3.188, 15.792], [7.598, 9.89, 24.392], [6.182, 4.402, 16.077], [1.101, 9.89, 22.826], [8.744, 8.26, 17.566], [7.957, 2.322, 17.055], [2.356, 2.887, 24.407], [2.894, 5.881, 19.626], [10.189, 4.636, 23.31], [9.571, 0.14, 15.78], [7.597, 6.39, 24.394], [2.356, 9.889, 24.408], [9.074, 9.888, 23.01], [7.922, 9.33, 20.29], [2.606, 0.296, 20.126], [6.349, 2.888, 22.804], [4.052, 9.392, 19.836], [2.339, 8.301, 20.425], [10.387, 9.607, 19.013], [7.597, 2.886, 24.393], [3.505, 8.139, 24.823], [4.936, 4.641, 23.288], [10.405, 9.421, 17.038], [5.883, 6.499, 20.505], [1.102, 2.883, 22.825], [3.82, 2.89, 23.008], [0.059, 4.465, 17.801], [5.438, 5.131, 14.295], [2.263, 4.172, 17.622], [4.935, 8.143, 23.286], [4.937, 1.141, 23.287], [7.219, 8.83, 14.543], [1.06, 8.14, 24.784], [8.743, 4.636, 24.825], [10.461, 2.953, 18.958], [10.19, 8.139, 23.309], [9.192, 6.312, 14.69], [10.346, 1.076, 21.176], [10.368, 8.019, 21.14], [1.061, 1.141, 24.784], [8.747, 1.136, 24.826], [5.404, 0.385, 20.425], [9.075, 6.389, 23.015], [3.504, 4.641, 24.822], [5.619, 5.39, 18.758], [2.253, 1.76, 13.034], [7.324, 1.038, 14.542], [2.375, 1.585, 14.374], [1.454, 8.176, 16.728], [5.633, 8.065, 18.969], [6.722, 6.579, 13.863], [10.342, 5.158, 13.987], [0.161, 6.321, 18.999], [6.083, 3.51, 13.432], [7.408, 7.713, 13.66], [2.512, 6.517, 16.167], [3.54, 1.851, 16.563], [2.718, 3.004, 20.353], [7.813, 6.517, 20.198], [6.849, 3.887, 17.877], [7.47, 2.419, 19.931], [4.951, 4.761, 21.11], [6.464, 8.694, 17.178], [3.182, 10.443, 16.016], [1.467, 0.31, 16.856], [8.734, 3.311, 13.747], [6.504, 7.035, 16.581], [3.205, 2.358, 12.191], [7.389, 0.608, 20.208], [1.618, 6.771, 14.096], [5.268, 10.133, 15.485], [3.969, 9.614, 17.771], [2.437, 9.258, 14.349], [8.59, 4.901, 17.686]]}, "structure_after_r2SCAN": {"cell_angstrom": [10.5, 10.5, 30.0], "elements": "Si Si Si O O Si O Si O O O O O Si O Si O Si O O O Si O O Si O O O O O Si Si Si O Si Si O Si O O O O Si O Si O O O O O Si Si O O O Si Si O O O Si O O Si O O O O O O O O Hf O O O Hf O O O O O O O O O O O Hf Hf O O O O Hf O Hf Hf Hf Hf Hf O O O O Hf O Hf O Hf Hf O O O O Hf O O Hf O Hf Hf Hf O O Hf Hf O Hf Hf O O O O Hf O O O O O O O O O B O O O O O U O O B U O O O U O O U U O O O O U O O O O O", "tags": "10000010011110101010001000001111110011000001101000111111111011110110100012221221221222211111122111212121121212221121112221122111221221211122122111111111111111111111111111111", "positions_angstrom": [[4.069, 6.905, 11.746], [4.351, 6.326, 8.756], [2.448, 8.462, 7.907], [2.838, 4.144, 6.067], [7.627, 9.33, 5.209], [5.653, 1.527, 7.657], [5.036, 0.898, 8.973], [7.677, 0.293, 5.904], [6.146, 0.677, 6.337], [1.47, 3.532, 10.402], [5.377, 7.894, 11.632], [3.871, 6.26, 10.28], [2.759, 7.817, 12.076], [7.079, 5.138, 6.01], [6.803, 9.974, 10.63], [1.261, 4.443, 6.317], [0.833, 6.042, 9.946], [0.442, 7.311, 6.258], [4.085, 9.965, 10.815], [1.574, 8.473, 6.524], [0.241, 3.421, 5.516], [9.214, 2.897, 5.832], [7.472, 4.228, 11.428], [8.537, 1.519, 5.173], [8.112, 7.9, 5.839], [5.745, 7.101, 8.598], [7.882, 7.853, 7.46], [10.353, 6.924, 7.709], [9.516, 4.203, 9.736], [7.428, 1.704, 11.853], [0.244, 7.388, 9.275], [9.459, 8.593, 11.858], [7.4, 3.12, 12.616], [9.626, 5.494, 12.0], [7.291, 6.694, 8.45], [4.309, 4.074, 6.746], [5.525, 10.164, 12.925], [5.486, 9.494, 11.459], [3.362, 9.729, 8.255], [4.557, 2.524, 7.058], [8.149, 4.062, 5.448], [8.451, 0.153, 7.322], [8.473, 1.536, 8.19], [9.723, 8.1, 10.324], [3.687, 0.215, 9.463], [7.405, 5.312, 7.601], [1.422, 8.47, 9.149], [3.285, 7.091, 7.822], [7.002, 2.208, 8.26], [9.685, 7.836, 5.405], [6.336, 10.129, 14.296], [8.626, 5.108, 10.76], [7.959, 6.319, 9.879], [4.226, 5.798, 12.87], [9.09, 10.165, 11.853], [8.034, 0.511, 10.977], [2.015, 2.148, 10.976], [8.85, 1.093, 9.698], [1.063, 1.383, 12.112], [4.376, 4.826, 8.18], [1.755, 8.066, 13.3], [0.048, 2.989, 15.958], [5.204, 2.68, 18.25], [0.586, 4.511, 9.477], [0.984, 4.418, 7.937], [2.474, 1.241, 9.729], [0.734, 5.421, 16.128], [9.368, 2.627, 7.43], [0.287, 8.439, 12.759], [7.318, 6.586, 5.275], [1.026, 5.926, 5.679], [5.529, 4.662, 5.82], [0.805, 2.5, 20.634], [3.794, 6.05, 22.931], [6.281, 0.804, 24.69], [3.794, 9.55, 22.933], [3.828, 3.897, 19.284], [6.323, 6.051, 22.733], [1.076, 6.046, 22.754], [0.251, 4.362, 21.102], [6.28, 4.302, 24.688], [3.482, 0.797, 24.751], [1.216, 3.891, 13.729], [8.721, 7.798, 24.754], [1.036, 4.297, 24.71], [6.281, 7.807, 24.683], [9.05, 2.544, 22.939], [3.42, 4.634, 15.274], [9.13, 7.32, 19.376], [8.848, 1.749, 15.326], [4.861, 7.778, 21.168], [8.215, 7.81, 12.549], [3.945, 7.305, 15.826], [6.323, 9.557, 22.729], [2.333, 6.048, 24.334], [6.914, 10.128, 18.093], [1.344, 6.132, 20.613], [0.951, 9.54, 20.623], [10.168, 0.795, 23.234], [2.183, 3.026, 15.671], [7.574, 9.549, 24.318], [6.163, 4.236, 16.028], [1.078, 9.549, 22.753], [8.679, 8.015, 17.491], [7.888, 2.152, 16.944], [2.332, 2.546, 24.334], [2.852, 5.608, 19.485], [10.165, 4.295, 23.236], [9.523, -0.026, 15.76], [7.574, 6.048, 24.321], [2.332, 9.548, 24.334], [9.05, 9.546, 22.937], [7.842, 8.888, 20.344], [2.531, 0.003, 20.117], [6.325, 2.547, 22.731], [3.989, 9.112, 19.837], [2.295, 7.989, 20.363], [10.272, 9.34, 18.987], [7.573, 2.545, 24.32], [3.481, 7.798, 24.75], [4.912, 4.3, 23.214], [10.33, 9.242, 17.013], [5.846, 6.181, 20.436], [1.078, 2.542, 22.752], [3.796, 2.549, 22.935], [-0.001, 4.16, 17.765], [5.407, 5.054, 14.296], [2.175, 3.877, 17.552], [4.911, 7.802, 23.212], [4.913, 0.8, 23.214], [7.15, 8.707, 14.495], [1.037, 7.799, 24.711], [8.72, 4.295, 24.752], [10.375, 2.641, 18.902], [10.166, 7.798, 23.236], [9.135, 6.179, 14.681], [10.264, 0.739, 21.101], [10.326, 7.664, 21.048], [1.037, 0.799, 24.711], [8.723, 0.794, 24.752], [5.379, 0.052, 20.486], [9.051, 6.047, 22.942], [3.48, 4.299, 24.749], [5.55, 5.142, 18.652], [2.138, 1.627, 12.982], [7.256, 0.896, 14.5], [2.201, 1.414, 14.318], [1.396, 8.014, 16.703], [5.574, 7.798, 18.886], [6.708, 6.455, 13.813], [10.282, 5.032, 13.973], [0.133, 6.006, 18.922], [6.034, 3.457, 13.388], [7.367, 7.603, 13.608], [2.445, 6.334, 16.188], [3.503, 1.669, 16.402], [2.659, 2.718, 20.247], [7.774, 6.145, 20.065], [6.822, 3.678, 17.826], [7.404, 1.936, 19.924], [4.904, 4.448, 21.006], [6.44, 8.526, 17.176], [3.135, 10.251, 16.021], [1.436, 0.118, 16.883], [8.683, 3.202, 13.691], [6.364, 6.899, 16.492], [3.131, 2.248, 12.202], [7.392, 0.178, 20.326], [1.56, 6.67, 14.147], [5.227, 9.994, 15.514], [3.925, 9.415, 17.771], [2.35, 9.176, 14.336], [8.55, 4.699, 17.595]]}, "run_times": ["melt and quench of 2 cells with the learned potential PET-MAD, 64 runs (173 atoms): 2,401 to 6,276 s each on 4 vCPUs (AMD EPYC, Intel Xeon).", "r²SCAN relaxation, 126 runs (173 atoms): 574 to 7,458 s each on 16 vCPUs (AMD EPYC, Intel Xeon).", "HSE06 single point, 4 runs (173 atoms): 693 to 2,666 s each on 16 vCPUs (AMD EPYC, Intel Xeon)."]}